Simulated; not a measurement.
{"formula": "Rb2NaRhF6", "space_group": "Fm-3m", "property": "elastic stiffness", "method": {"name": "r²SCAN, from the stresses under strains of about 1% with the atoms relaxed, at 0 K", "program": "dft", "known_error": "In our tests of r²SCAN on semiconductors and insulators without moments, the bulk modulus was typically 6% from the measured one (167 crystals), and the shear modulus 4%, mostly too high (57)."}, "notes": ["The constants are the independent ones, in Voigt's notation.", "The first three moduli are a polycrystal's, as Hill's means of Reuss's and Voigt's bounds, and they give the sound speeds and the Debye temperature. The hydrostatic bulk modulus is a single crystal's, in the limit of zero pressure. The minimum conductivity is Cahill's estimate of what vibrations alone would carry in the same solid fully disordered, at high temperature, and isn't the crystal's.", "An elastically stable crystal can still have unstable vibrations.", "The remaining notes are on the crystal's structure and ground state.", "In our tests on compounds of Rh, Ir, Pd, Pt or Au with oxygen or a halogen, the gap in r²SCAN was typically 30 to 50% narrower than HSE06's, which may itself be too wide."], "values": {"bulk_modulus_GPa": 49.1, "shear_modulus_GPa": 27.8, "young_modulus_GPa": 70.1, "poisson_ratio": 0.26, "elastically_stable": true, "elastic_constants_GPa": {"C11": 97.0, "C12": 25.2, "C44": 23.4}, "density_g_per_cm3": 4.5, "hydrostatic_bulk_modulus_GPa": 49.1, "bulk_modulus_bounds_GPa": [49.1, 49.1], "shear_modulus_bounds_GPa": [27.1, 28.4], "universal_anisotropy_index": 0.23, "bulk_over_shear_modulus": 1.77, "young_moduli_along_x_y_z_GPa": [86.6, 86.6, 86.6], "linear_compressibilities_along_x_y_z_per_TPa": [6.78, 6.78, 6.78], "longitudinal_sound_speed_km_per_s": 4.38, "transverse_sound_speed_km_per_s": 2.49, "mean_sound_speed_km_per_s": 2.76, "debye_temperature_K": 332, "minimum_lattice_thermal_conductivity_W_per_m_K": 0.85}, "measured": ["Measured: density 4.42 g/cm³ (elpasolite, powder)."], "structure": {"cell": {"a": 8.467}, "sites": [["Rb", "8c", 0.25, 0.25, 0.25], ["Na", "4a", 0, 0, 0], ["Rh", "4b", 0.5, 0.5, 0.5], ["F", "24e", 0.2653, 0, 0]], "relaxed_in": "r²SCAN", "starting_structure": "a measured one from the Crystallography Open Database"}, "ground_state": {"method": "r²SCAN", "program": "dft", "energy_above_hull_meV_per_atom": 0, "magnetic_order": "none"}, "run_times": {"this_property": ["r²SCAN relaxation in a fixed cell for the elastic constants, 2 runs (10 atoms, 5×5×5 k-mesh, 4 steps): 22 to 24 s each on 4 vCPUs (AMD EPYC)."]}}